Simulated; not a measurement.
{"formula": "Cu4CdZnSn2S8", "space_group": "P-42m", "property": "effective masses", "method": {"name": "r²SCAN without spin–orbit coupling or phonons, as the bare bands' conductivity masses, averaged over each edge's carriers at 300 K", "program": "The DFT code and BoltzTraP2 26.3.1"}, "notes": ["A carrier's mass is the harmonic mean over directions.", "The distance to the next band is the least at one k-point, among the states within 0.1 eV of the edge.", "A density-of-states mass gives the effective density of states at 300 K, and can lie under the conductivity mass where a band isn't parabolic.", "Spin–orbit coupling splits a degenerate valence top, and can make the holes' density-of-states mass lighter.", "The calculated cell is nearly 2 copies of a smaller one. That folds the bands, so the next band can be the same one, brought from another wavevector.", "The remaining notes are on the crystal's structure and ground state.", "The ground state's two gaps alone don't show whether spin–orbit coupling has inverted the bands.", "r²SCAN puts Cu's and Ag's filled d levels too high, so such a compound's gap is typically 0.6 to 1.1 eV too narrow, and can close."], "caution": "Some of these results are doubtful; see the notes after them.", "structure": {"cell": {"a": 5.488, "c": 10.895}, "sites": [["Cu", "4m", 0, 0.5, 0.2559], ["Cd", "1a", 0, 0, 0], ["Zn", "1b", 0.5, 0.5, 0.5], ["Sn", "1c", 0, 0, 0.5], ["Sn", "1d", 0.5, 0.5, 0], ["S", "4n", 0.2569, 0.2569, 0.142], ["S", "4n", 0.2558, 0.2558, 0.6303]], "relaxed_in": "r²SCAN", "starting_structure": "a calculated one from the Materials Project"}, "values": {"electron_mass_mₑ": 0.12, "electron_masses_by_direction_mₑ": {"in the ab plane": 0.12, "along c": 0.11}, "electron_density_of_states_mass_mₑ": 0.1, "effective_density_of_conduction_states_at_300_K_per_cm3": 7.9e+17, "distance_to_the_next_conduction_band_eV": 1.13, "hole_mass_mₑ": 0.83, "hole_masses_by_direction_mₑ": {"in the ab plane": 0.79, "along c": 0.95}, "hole_density_of_states_mass_mₑ": 1.9, "effective_density_of_valence_states_at_300_K_per_cm3": 6.3e+19, "distance_to_the_next_valence_band_eV": 0.0}, "ground_state": {"method": "r²SCAN", "program": "dft", "energy_above_hull_meV_per_atom": 10, "magnetic_order": "none"}, "notes_on_the_results": {"notes": ["Two bands meet at the valence top.", "The gap of these bands, 0.31 eV, is well under HSE06's with spin–orbit coupling, 1.13, so a light band's mass is probably too light."], "on_the_method": {"known_error": "These bands' gap is far from HSE06's, which our tests don't cover, and a light band's mass can then be off by a factor of two or more."}}, "run_times": {"this_property": ["r²SCAN single point with band energies (16 atoms, 64 k-points, bands at 30 k-points): 32 s on 4 vCPUs (AMD EPYC).", "r²SCAN single point with band energies, 5 runs (16 atoms, 64 k-points): from 35 s (bands at 132 k-points) to 64 s (bands at 246 k-points) on 16 vCPUs (AMD EPYC), summing to 4.1 min.", "BoltzTraP2, band interpolation and Boltzmann transport (16 atoms, 6 bands, 628 irreducible k-points): 19 s on 4 vCPUs (AMD EPYC).", "Together these used 70 vCPU-minutes."]}}